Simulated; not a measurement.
{"formula": "Y2(CN2)3", "space_group": "R-3c", "property": "lattice thermal conductivity", "of": {"temperature_K": 600}, "method": {"name": "the phonons' Boltzmann equation with three-phonon, four-phonon and isotope scattering, and wave-like tunnelling between branches, on forces from r²SCAN", "program": "The DFT code, phono3py 4.13 and FourPhonon 1.3, with our own scripts for the force constants", "known_error": "In our tests near 300 K, some in PBEsol, crystals that were too anharmonic for this method or had imaginary modes came out at 0.3 to 4 times the measured value."}, "notes": ["The crystal is taken as perfectly ordered, and any mixing of its elements on one kind of site, as in a solid solution, would usually lower the conductivity, and greatly if their masses differ widely.", "Wavevectors q are in the reciprocal axes of the conventional cell.", "The remaining notes are on the crystal's structure and ground state.", "The gap in r²SCAN is typically 20 to 30% too narrow, by our tests."], "caution": "Some of these results are doubtful; see the notes after them.", "values": {"conductivity_W_per_m_K": null}, "structure": {"cell": {"a": 6.451, "c": 29.738}, "sites": [["Y", "12c", 0, 0, 0.1635], ["C", "18e", 0.2926, 0, 0.25], ["N", "36f", 0.0065, 0.4143, 0.9553]], "relaxed_in": "r²SCAN", "starting_structure": "a calculated one from the Materials Project"}, "ground_state": {"method": "r²SCAN", "program": "dft", "energy_above_hull_meV_per_atom": 7, "magnetic_order": "none"}, "notes_on_the_results": {"notes": ["The conductivity isn't settled, since the calculation gives its phonons a mean width of 11.5% of their frequencies, which is too wide for the method, whose limit is 8%. That width may be the method's error, since the crystal has stiff bonds, with phonons up to 2250 cm⁻¹, and where such bonds swing, as in a molecular ion, this method can overstate four-phonon scattering. Without four-phonon scattering, whose calculated rates are unsure once they are so high, the mean width would be 3.1%. The fitted force constants give no imaginary phonon.", "The solution itself came to 1.39 W/(m K), as a mean over directions. That and the figures below may be far off, and count as no values. In our tests, crystals that were too anharmonic mostly came out at 0.4 to 0.9 times their measured conductivities, but CuI at 4 times. The force constants were fitted to the forces in 64 randomly displaced supercells, with Born charges found by perturbation theory with r²SCAN.", "By direction, the solution came to 1.06 W/(m K) in the plane of a and b, and 2.05 along c.", "The heat capacity is 2.09 MJ/(m³ K). In displacements as large as classical thermal motion's, the cubic forces are 22% of the harmonic ones. The strongest bonds set that figure, which says little of a loosely held atom. Over all the modes, most of which carry little heat, the phonons' widths are on average 11.5% of their frequencies, and would be 3.1% without four-phonon scattering. Four-phonon collisions make 55% of the scattering of those that carry the heat.", "Half of the heat is carried by phonons below 58 cm⁻¹, and nine tenths below 235, in a spectrum that reaches 2250 and whose widest gap runs from 1366 to 2059. Half is carried by free paths of over 4.8 nm, in modes that hold 1.1% of the heat capacity. Half is carried by phonons that are faster than 2.4 km/s, and half by those that live longer than 1.9 ps. These medians follow whichever modes still carry the heat, so more scattering can raise them.", "By frequency, in steps of 50 cm⁻¹ from zero, the shares of the heat are 46, 27, 9, 4, 5 and 5%, with 4% above 300. By branch, counted from the lowest at each wavevector, the first 6 carry 20, 33, 9, 7, 6 and 2%, and the other 60 together 23%.", "These are the 8 modes with the largest shares of the heat on this mesh of 225 wavevectors, each with its number of equivalent wavevectors, its frequency, speed and lifetime, and their joint share: branch 2 at q = (1/5, 0, 1/3), ×6, 39 cm⁻¹, 3.3 km/s, 9.4 ps, 7.3%; branch 2 at q = (0, 1/5, 1/3), ×6, 40 cm⁻¹, 3.3 km/s, 8.4 ps, 6.4%; branch 2 at q = (1/5, 0, 0), ×6, 34 cm⁻¹, 2.8 km/s, 7.9 ps, 4.9%; branch 2 at q = (1/5, 0, 2/3), ×6, 47 cm⁻¹, 3.3 km/s, 6.6 ps, 4.0%; branch 1 at q = (1/5, 0, 0), ×6, 23 cm⁻¹, 1.8 km/s, 11 ps, 2.8%; branch 1 at q = (1/5, 0, 1/3), ×6, 25 cm⁻¹, 1.8 km/s, 11 ps, 2.7%; branch 3 at q = (1/5, 0, 0), ×6, 62 cm⁻¹, 4.1 km/s, 1.7 ps, 2.2%; branch 1 at q = (1/5, 1/5, 1/3), ×12, 44 cm⁻¹, 2.2 km/s, 4.7 ps, 1.9%. The modes nearest Γ also stand for the longer waves that the mesh misses, so their shares, and those of the lowest frequencies, depend on the mesh. The four-phonon rates are sampled at random, so the lifetime and share of a mode that is scattered mostly that way can be far off.", "It would be 118% higher without four-phonon scattering, the same with one isotope of each element, and the same by relaxation times. The rise without four-phonon scattering is more than those collisions' share suggests, partly since it rests on modes with little other scattering, which are sampled coarsely. Tunnelling between modes gives 37% of it, or 0.52 W/(m K), which is left out of the shares of the heat above. Our own correction for the longest sound waves, which phono3py's mesh samples poorly, gives 7% of the conductivity. In grains of 100 nm, whose walls scatter every phonon, it is 1.30 W/(m K), or 94% as much. Of the heat in those grains, tunnelling aside, half is carried below 62 cm⁻¹ and nine tenths below 246, and the lowest three branches carry 57%. With the bulk crystal's tunnelling, the conductivity within such a grain is 0.97 W/(m K) along a, 0.97 along b and 1.94 along c. Tunnelling isn't calculated again for the mean values without four-phonon scattering, with one isotope of each element and in grains, but is held at 0.52 W/(m K).", "By the fitted force constants, the lowest optical mode at Γ is 70 cm⁻¹, moving the atoms mostly perpendicular to c, with 70% of its kinetic energy on Y and 30% on N; and the lowest mode of the waves that double the cell, at q = (0, 0, 3/2), is 45 cm⁻¹, moving the atoms mostly perpendicular to c, with 63% of its kinetic energy on Y and 29% on N.", "At 600 K its phonons are strongly damped. Heat then also shifts their frequencies, which is left out, and can change the value by a third or more. The widths and the four-phonon share may be too high, and the conductivity too low, since the crystal has stiff bonds, with phonons up to 2250 cm⁻¹, and where such bonds swing, as in a molecular ion, this method can overstate four-phonon scattering.", "A separate calculation of its harmonic spectrum, by frozen waves, found no imaginary mode at its own wavevectors.", "The remaining notes are on the crystal's structure and ground state.", "The crystal lies 7 meV per atom above another structure of this formula, one built by analogy with a form of Tm₂C₃N₆, in space group C2/m."]}, "run_times": {"this_property": ["Drawing of randomly displaced supercells: 3 s on 4 vCPUs (Intel Xeon).", "r²SCAN single point, 68 runs: from 6 s (66 atoms, 4 k-points) to 23 s (110 atoms, 6 k-points) on 16 vCPUs (AMD EPYC), summing to 14 min.", "r²SCAN DFPT permittivity and Born charges with their ground state (22 atoms, 36 k-points, further k-points of its own for the field's response): 16 s on 16 vCPUs (AMD EPYC).", "phono3py and FourPhonon, phonon Boltzmann transport with three-phonon scattering and randomly sampled four-phonon processes, after a fit of force constants to given forces (22 atoms, 225 three-phonon q-points): 3.5 min on 16 vCPUs (Intel Xeon).", "Together these used 4.8 vCPU-hours."]}}